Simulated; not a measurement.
{"formula": "Sr3Cr2O7", "space_group": "I4/mmm", "property": "a calculation that gave no result", "of": {"calculation": "the phonons' Boltzmann equation", "settings": {"functional": "r2SCAN+U", "temperature": 300, "grain": 100}}, "method": {"name": "the phonons' Boltzmann equation, for the crystal as relaxed in r²SCAN+U (U = 1 eV on Cr)", "program": "dft"}, "notes": ["The remaining notes are on the crystal's structure and ground state.", "r²SCAN+U can choose the wrong magnetic order, or give one to a crystal that really has none."], "caution": "Some of these results are doubtful; see the notes after them.", "structure": {"cell": {"a": 3.854, "c": 19.803}, "sites": [["Sr", "2a", 0, 0, 0], ["Sr", "4e", 0, 0, 0.1817], ["Cr", "4e", 0, 0, 0.4041], ["O", "2b", 0, 0, 0.5], ["O", "4e", 0, 0, 0.3088], ["O", "8g", 0, 0.5, 0.0949]], "relaxed_in": "r²SCAN+U (U = 1 eV on Cr)", "starting_structure": "a calculated one, made by putting other elements into a structure from the Materials Project or the Crystallography Open Database and relaxing it with the learned potential PET-OMat"}, "ground_state": {"method": "r²SCAN+U", "program": "dft", "energy_above_hull_meV_per_atom": 14, "magnetic_order": "antiferromagnetic", "kind_of_order_is_decided_in_this_method": false}, "notes_on_the_results": {"notes": ["Those differ slightly, which adds to the error of any difference between the runs, and can by itself fail a check.", "The conductivity isn't settled, since the fitted force constants miss the cubic forces by 58.9%, where the limit is 25%. That is a failure of the fit, which in a magnet or a metal can come of the electrons changing their state as the atoms move.", "The remaining notes are on the crystal's structure and ground state.", "The magnetic order is undecided, since a last start reached a state below the one that is given, and no other orders were tried there.", "Relaxed from bonds that are long and short in turn from ion to ion, which the starting structure's symmetry forbids, the crystal reaches a state with opposed spins that lies 18.5 meV per Cr below the state that is given, with a gap of about 0.5 eV. That shifts atoms by up to 0.05 Å, and the gain includes any tilts or other moves that come with it. So it would distort, and the values are the undistorted crystal's.", "In our tests on oxides of tetravalent or pentavalent Cr, so narrow a gap in r²SCAN with a U was typically a quarter of HSE06's. So it may be several times too narrow, though the only one that we could set against measurement was too wide."]}, "run_times": {"this_calculation": ["Drawing of randomly displaced supercells: 2 s on 4 vCPUs (AMD EPYC).", "r²SCAN+U single point, 41 runs (spin-polarised): from 56 s (72 atoms, 12 k-points) to 11 min (120 atoms, 12 k-points) on 16 vCPUs (AMD EPYC), summing to 3.3 h.", "r²SCAN+U single point, with its SCF unconverged, 3 runs (120 atoms, 6 k-points, spin-polarised): 21 to 30 min each on 16 vCPUs (AMD EPYC), summing to 77 min.", "r²SCAN+U single point, 3 runs (120 atoms, 6 k-points, spin-polarised): 41 to 80 min each on 32 vCPUs (AMD EPYC), summing to 2.9 h.", "PBEsol+U single point, 12 runs (24 atoms, spin-polarised): from 13 s (24 k-points, light settings) to 33 s (36 k-points) on 4 vCPUs (AMD EPYC), summing to 4.1 min.", "PBEsol+U single point (24 atoms, 160 k-points, spin-polarised): 27 s on 16 vCPUs (AMD EPYC).", "PBEsol+U search for the lowest filling of the orbitals, 3 runs (24 atoms, 15 k-points, spin-polarised, light settings): 14 s to 2.5 min each on 4 vCPUs (AMD EPYC), summing to 4.6 min.", "PBEsol+U relaxation, 4 runs (24 atoms, spin-polarised): from 18 s (64 k-points, 2 steps) to 37 s (64 k-points, 7 steps) on 16 vCPUs (AMD EPYC), summing to 1.9 min.", "PBEsol+U single point (24 atoms, 36 k-points, spin-polarised): 69 s on 4 vCPUs (AMD EPYC).", "PBEsol+U single point with band energies, 2 runs (24 atoms, 128 k-points, spin-polarised): 33 s (bands at 27 k-points) and 60 s (bands at 99 k-points) on 16 vCPUs (AMD EPYC).", "PBEsol+U DFPT permittivity and Born charges with their ground state (24 atoms, 128 k-points, further k-points of its own for the field's response, spin-polarised): 2.8 min on 16 vCPUs (AMD EPYC).", "phono3py, harmonic phonons, after a fit of force constants to given forces (12 atoms, 726 q-points): 38 s on 16 vCPUs (AMD EPYC).", "Together these used 170 vCPU-hours."]}}